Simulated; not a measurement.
{"formula": "V2RuB2", "space_group": "P4/mbm", "property": "Mössbauer parameters", "of": {"nucleus": "99Ru"}, "method": {"name": "r²SCAN", "program": "dft", "known_error": "In our tests its isomer shifts missed 11 measured ones by 0.06 mm/s on average, of a range of 1.9."}, "notes": ["The parameters are for atoms at rest. Velocities are for the γ ray of 89.4 keV. The coupling is eQVzz, for the excited level's tabulated quadrupole moment Q of +231 mb (Stone, IAEA, INDC(NDS)-0833, 2021).", "The hyperfine field rests on the calculated magnetic order, leaves out its orbital and dipolar parts, which can be as large, and isn't given as a value. In our tests on two oxides, with parallel spins, it was 0.9 and 2.9 times the measured one.", "The isomer shift is against Ru metal, from the density at the nucleus by a straight line that is fitted to the measured shifts of 11 sites. Four of those are complex ions, which we calculated in salts of our own choice. We haven't compared this nucleus's calculated couplings with measured ones.", "The gradients are those of the magnetic state, whose order, uneven filling of the orbitals or slight distortion can give a site a gradient or an asymmetry that the structure's symmetry forbids."], "caution": "The crystal's structure or ground state is in some doubt; see the notes after the results.", "values": {"sites": {"Ru": {"isomer_shift_mm_per_s": 0.07, "quadrupole_coupling_mm_per_s": 0.82, "Vzz_1e21_V_per_m2": 10.6, "asymmetry": 0, "Vzz_axis": "along c", "contact_hyperfine_field_T": null}}}, "structure": {"cell": {"a": 5.736, "c": 3.02}, "sites": [["V", "4g", 0.1722, 0.6722, 0], ["Ru", "2b", 0, 0, 0.5], ["B", "4h", 0.3882, 0.8882, 0.5]], "relaxed_in": "r²SCAN", "starting_structure": "a calculated one from the Alexandria database"}, "ground_state": {"method": "r²SCAN", "program": "dft", "energy_above_hull_meV_per_atom": 61, "magnetic_order": "ferromagnetic", "kind_of_order_is_decided_in_this_method": false}, "notes_on_the_results": {"notes": ["At Ru the calculation gives a contact hyperfine field of −6.8 T, counted as positive along the crystal's net spin moment.", "By Löwdin's projections, Ru's d orbitals hold 7.16 electrons, and dxy + dx²−y² − (dxz + dyz)/2 − dz² is −0.01, with z along the axis of Vzz. These counts move charge from anions to cations, so they compare only between sites with like neighbours, and to about 0.03 electron. A positive imbalance makes Vzz more positive, but uneven p orbitals, which aren't counted, often outweigh it.", "The remaining notes are on the crystal's structure and ground state.", "The magnetic order is undecided, since the lowest states are too close to rank with confidence. DFT often gives a metal weak moments that the real one lacks, so this one's may not be real."]}, "run_times": {"this_property": ["r²SCAN single point with electric field gradients, 2 runs (10 atoms, spin-polarised): 39 s (1,792 k-points) and 59 s (3,724 k-points) on 16 vCPUs (Intel Xeon).", "r²SCAN single point (10 atoms, 882 k-points, spin-polarised): 1.7 min on 4 vCPUs (Intel Xeon).", "Together these used 33 vCPU-minutes."]}}